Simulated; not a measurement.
{"formula": "BaDy2PdO5", "space_group": "P4/mbm", "property": "surface energy and band edges", "of": {"face": "(1 0 1)", "termination": "Dy, with 2 O at 0.28 Å beneath it as cut"}, "method": {"name": "r²SCAN on a slab, with HSE06 for the band edges that are marked so", "program": "our DFT code", "known_error": "In our tests on ten faces, ionisation energies were on average 0.4 eV off in HSE06 and 0.8 in r²SCAN, and up to 1.1 and 1.7 too low (MgO), and seven faces' affinities 0.3 and 0.4 eV off on average, and up to 0.9 and 1.2; the surface energy is untested."}, "notes": ["The band edges are the crystal's own, and leave out the face's states in the gap.", "The cut breaks 14.0 Dy–O (2.22 to 2.49 Å), 10.5 Ba–O (2.93 Å) and 3.5 Pd–O (2.00 Å) bonds per nm², for the two new faces together.", "The band edges leave out the 4f levels of Dy, which may really lie in the gap and set the ionisation energy or the affinity.", "The slab is bare and stoichiometric. A learned potential (PET-OMat) chose its cut and starting positions, from which r²SCAN relaxed it, with its middle held. A reconstruction may have been missed.", "The remaining notes are on the crystal's structure and ground state.", "Dy is calculated as trivalent, with its 4f electrons held in the core, so their moment and levels are left out. Its PAW file is pslibrary's, regenerated with an added f projector that was set by agreement with VASP.", "The gap in r²SCAN is usually too narrow, but the 4f levels that are left out, above all Pr's and Tb's, can really lie inside a wide gap, and make the real one narrower still."], "structure": {"cell": {"a": 6.512, "c": 5.855}, "sites": [["Ba", "2a", 0, 0, 0], ["Dy", "4h", 0.1731, 0.6731, 0.5], ["Pd", "2d", 0, 0.5, 0], ["O", "2b", 0, 0, 0.5], ["O", "8k", 0.3591, 0.8591, 0.259]], "relaxed_in": "r²SCAN", "starting_structure": "a measured one from the Crystallography Open Database", "slab": {"atoms": 90, "thickness_A": 21.8, "surface_cell": {"a": 6.51, "b": 8.76, "gamma": 90.0}}}, "values": {"surface_energy_J_per_m2": 1.37, "ionisation_energy_eV": 4.23, "electron_affinity_eV": 1.72, "ionisation_energy_hse06_eV": 4.88, "electron_affinity_hse06_eV": 0.99, "gap_at_face_eV": 1.11, "empty_surface_states_below_conduction_bottom_eV": 1.4, "tensile_surface_stress_averaged_over_directions_N_per_m": 0.4, "outer_atoms_move_out_from_slab_middle_A": {"Dy": -0.3}}, "ground_state": {"method": "r²SCAN", "program": "our DFT code", "energy_above_hull_meV_per_atom": 0, "magnetic_order_without_4f_moments": "none"}, "run_times": {"this_property": ["The learned potential PET-OMat, first guess at the structure, which DFT may not use (18 atoms): 10 s on 4 vCPUs (AMD EPYC).", "The learned potential PET-OMat, screening and relaxations of candidate slabs, 3 runs (at most 128 atoms): from 85 s (1 face) to 6.6 min (12 faces) on 16 vCPUs (AMD EPYC), summing to 11 min.", "Our DFT code, r²SCAN relaxation in a fixed cell (54 atoms, 6 k-points, cell with vacuum, 7 steps): 1.9 min on 4 vCPUs (AMD EPYC).", "Our DFT code, r²SCAN relaxation in a fixed cell, 2 runs (6 k-points, cell with vacuum): 75 s (90 atoms, 5 steps) and 1.9 min (72 atoms, 8 steps) on 16 vCPUs (AMD EPYC).", "Our DFT code, r²SCAN single point, 5 runs: from 10 s (18 atoms, 72 k-points) to 3.2 min (90 atoms, 12 k-points, cell with vacuum) on 4 vCPUs, summing to 8.7 min.", "Our DFT code, r²SCAN single point with band energies (90 atoms, 12 k-points, bands at 16 k-points, cell with vacuum): 2.5 min on 16 vCPUs (AMD EPYC).", "Our DFT code, r²SCAN single point with band energies (18 atoms, 36 k-points, bands at 1 k-point): 6 s on 4 vCPUs (AMD EPYC 9R45).", "Our DFT code, HSE06 single point with band energies (18 atoms, 36 k-points, bands at 6 k-points): 2.2 min on 16 vCPUs (AMD EPYC).", "Our DFT code, r²SCAN single point, 4 runs: from 14 s (18 atoms, 150 k-points) to 44 s (54 atoms, 4 k-points, cell with vacuum) on 4 vCPUs (AMD EPYC), summing to 2.0 min.", "Our DFT code, r²SCAN single point, 5 runs (cell with vacuum): from 22 s (72 atoms, 4 k-points) to 57 s (108 atoms, 8 k-points) on 16 vCPUs (AMD EPYC), summing to 2.9 min.", "Our DFT code, HSE06 single point, 2 runs (cell with vacuum): 10 min (36 atoms, 9 k-points) and 88 min (54 atoms, 4 k-points) on 16 vCPUs (AMD EPYC).", "Our DFT code, HSE06 single point (72 atoms, 4 k-points, cell with vacuum): 31 min on 32 vCPUs (AMD EPYC).", "Our DFT code, r²SCAN relaxation in a fixed cell, 3 runs (cell with vacuum, 8 steps): from 32 s (36 atoms, 9 k-points) to 1.8 min (108 atoms, 6 k-points) on 16 vCPUs (AMD EPYC), summing to 3.6 min.", "Our DFT code, r²SCAN single point with band energies, 2 runs (cell with vacuum): 63 s (54 atoms, 25 k-points, bands at 16 k-points) and 2.7 min (108 atoms, 8 k-points, bands at 14 k-points) on 16 vCPUs (AMD EPYC).", "Together these used 51 vCPU-hours.", "These runs were for 3 cuts of its faces together."]}}